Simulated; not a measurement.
{"formula": "Na3B6O10Br", "space_group": "Pnma", "property": "band gap", "method": {"name": "HSE06, without phonons or spin–orbit coupling, but for the values that name the coupling", "program": "dft"}, "caution": "The crystal's structure or ground state is in some doubt; see the notes after the results.", "values": {"band_gap_eV": 6.15, "gap_type": "direct", "valence_top_at": "Γ", "conduction_bottom_at": "Γ", "least_direct_gap_eV": 6.15, "band_gap_with_spin_orbit_eV": 6.08}, "structure": {"cell": {"a": 12.805, "b": 9.895, "c": 7.492}, "sites": [["Na", "4a", 0, 0, 0], ["Na", "4b", 0, 0, 0.5], ["Na", "4c", 0.1918, 0.25, 0.0957], ["B", "4c", 0.0064, 0.25, 0.7554], ["B", "4c", 0.182, 0.25, 0.619], ["B", "8d", 0.1607, 0.6186, 0.2491], ["B", "8d", 0.2274, 0.0188, 0.5167], ["O", "4c", 0.1124, 0.25, 0.774], ["O", "4c", 0.2942, 0.25, 0.6817], ["O", "8d", 0.0464, 0.6298, 0.253], ["O", "8d", 0.1646, 0.1296, 0.5108], ["O", "8d", 0.1858, 0.5112, 0.1238], ["O", "8d", 0.2034, 0.5956, 0.4246], ["Br", "4c", 0.4619, 0.25, 0.2894]], "relaxed_in": "r²SCAN", "starting_structure": "a calculated one from the Materials Project"}, "ground_state": {"method": "r²SCAN", "program": "dft", "energy_above_hull_meV_per_atom": 0, "band_gap_eV": 5.43, "magnetic_order": "none"}, "notes_on_the_results": {"notes": ["The gap with spin–orbit coupling is HSE06's, less the 0.07 eV that the coupling takes from the gap in r²SCAN on this structure.", "The remaining notes are on the crystal's structure and ground state.", "The crystal's relaxation moved far from the starting structure."], "on_the_method": {"known_error": "In our tests on 19 crystals other than halides to which it gave over 6 eV, HSE06 missed the measured gap, mostly an edge of absorption, by 0.65 eV on average, and was usually too narrow."}}, "run_times": {"this_property": ["HSE06 single point with band energies (80 atoms, 8 k-points, bands at 4 k-points): 47 s on 32 vCPUs (AMD EPYC).", "r²SCAN+SOC single point with band energies (80 atoms, 12 k-points, with a search for the band edges over many further k-points): 58 s on 16 vCPUs (AMD EPYC).", "Together these used 41 vCPU-minutes.", "Of these, the runs added for a study of the band edges with spin–orbit coupling (methods run: r²SCAN+SOC) used 15 vCPU-minutes.", "A calculation may also rest on runs that weren't added for it."]}}